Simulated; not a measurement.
{"formula": "Ti3TaFe2", "space_group": "P4/mmm", "property": "magnetic ordering temperature, exchange couplings and magnons", "method": {"name": "r²SCAN linear response, with a classical Monte Carlo", "program": "The DFT code and UppASD 6.0.2"}, "notes": ["The spins are turned slightly, with all the electrons free to relax, and the energy is mapped on E = −Σ J e·e over pairs of unit vectors, so a positive J favours parallel spins.", "The Curie–Weiss temperature is much rougher than an ordering temperature, and can have the wrong sign where couplings compete.", "A coupling's neighbours are the number of such pairs that an atom of its first site has, on average.", "An element's sites are numbered as they come in the structure.", "The values leave out spin–orbit coupling.", "The remaining notes are on the crystal's structure and ground state.", "r²SCAN puts the magnetic metals Cr, Fe and Co too low in energy beside many of their compounds, so one that has been made can seem unstable, most of all where that element is among its competing phases.", "r²SCAN can give a metal moments that are too large, or that the real one lacks, and can choose the wrong order."], "caution": "Some of these results are doubtful; see the notes after them.", "values": {"curie_temperature_K": 358, "mean_field_temperature_K": 474, "curie_weiss_temperature_K": 474, "model_keeps_the_order": true, "magnon_bandwidth_meV": 394, "mean_spins_by_hirshfeld_partitioning_μB": {"Fe": 1.01}, "chief_couplings": [{"pair": "Fe–Fe", "distance_Å": 2.98, "neighbours": 4, "J_meV": 19.0}, {"pair": "Fe–Fe", "distance_Å": 2.98, "neighbours": 1, "J_meV": 14.2}, {"pair": "Fe–Fe", "distance_Å": 4.22, "neighbours": 4, "J_meV": 2.2}, {"pair": "Fe–Fe", "distance_Å": 4.22, "neighbours": 4, "J_meV": -0.4}, {"pair": "Fe–Fe", "distance_Å": 5.97, "neighbours": 4, "J_meV": 3.6}, {"pair": "Fe–Fe", "distance_Å": 6.67, "neighbours": 12, "J_meV": 0.5}, {"pair": "Fe–Fe", "distance_Å": 6.82, "neighbours": 1, "J_meV": 4.5}]}, "structure": {"cell": {"a": 2.983, "c": 9.797}, "sites": [["Ti", "1a", 0, 0, 0], ["Ti", "2g", 0, 0, 0.2973], ["Ta", "1d", 0.5, 0.5, 0.5], ["Fe", "2h", 0.5, 0.5, 0.152]], "relaxed_in": "r²SCAN", "starting_structure": "a calculated one from the Alexandria database"}, "ground_state": {"method": "r²SCAN", "program": "dft", "energy_above_hull_meV_per_atom": 40, "magnetic_order": "ferrimagnetic", "kind_of_order_is_decided_in_this_method": false}, "notes_on_the_results": {"notes": ["In this calculation it is a metal. The moments on Ti1 (0.73 μB) and Ti2 (0.45 μB) count as induced, and not as spins. Induced moments are by Hirshfeld's partitioning. The spins of Fe are given the atoms' own moments, by Hirshfeld's partitioning, since the DFT code's figure for the moment that turns with each is much smaller, or of the other sign. The magnons depend on that choice, and are rough.", "All of one atom's couplings add up to: Fe +123 meV. The model fades them out between 12 and 24 Å, and each sum is of the faded ones, though the chief couplings are given whole.", "In the model this order is stable against every small turn, so no spiral, canting or other order lies lower.", "Moments this small change their size as they turn, which the model leaves out, so the temperatures may be wrong by a factor of two or more.", "The magnons are from linear spin-wave theory without anisotropy, and the stiffness D of ħω = Dq² is 3510 meV Å², the geometric mean of three principal values that run from 1500 to 5300. That is an exchange stiffness A of 4.8 pJ/m. The stiffness is for the crystal's own net moment, which is 0.15 times the sum of the model's spins. With the two so far apart, neither stiffness is given as a value. The higher magnons would be broadened by the electrons' spin flips. The model holds these small moments at a fixed size, so its magnons may be far off.", "The response is on a k-mesh of 972 points, with a smearing of 0.1 eV.", "A metal's distant couplings converge slowly. In our test on 142 metals of up to 16 atoms, by the force theorem, a k-mesh 1.5 times as fine, with the couplings faded out by 36 Å, changed the mean-field temperature by a median 1%. It changed those stiffnesses and magnon speeds that we would give as values by a median 3%, and one in ten by over 14%, and it reversed the order's stability against small turns in 9 of the metals.", "The remaining notes are on the crystal's structure and ground state.", "The magnetic order is undecided, since the lowest states are too close to rank with confidence."]}, "run_times": {"this_property": ["r²SCAN single point (6 atoms, 243 k-points, spin-polarised, light settings): 11 s on 4 vCPUs (Intel Xeon).", "r²SCAN single point with exchange couplings (6 atoms, 972 k-points, spin-polarised): 6.1 min on 4 vCPUs (Intel Xeon).", "UppASD, classical Heisenberg Monte Carlo temperature scan with the model's ground state and spin waves (2 spins and 1,333 couplings per cell, supercells of some thousands of spins): 5.9 min on 4 vCPUs (AMD EPYC).", "Together these used 49 vCPU-minutes."]}}